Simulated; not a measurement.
{"formula": "Au4Sn2BiSb", "space_group": "I4/mmm", "property": "Mössbauer parameters", "of": {"nucleus": "119Sn"}, "method": {"name": "r²SCAN", "program": "dft", "known_error": "In our tests its isomer shifts missed 27 measured ones by 0.12 mm/s on average, and its splittings were typically a quarter off, and too large for tin(II)."}, "notes": ["The parameters are for atoms at rest. Velocities are for the γ ray of 23.87 keV. The splitting has the sign of eQVzz, for the excited level's tabulated quadrupole moment Q of −132 mb (Stone, IAEA, INDC(NDS)-0833, 2021).", "The isomer shift is against CaSnO₃ or SnO₂, from the density at the nucleus by a straight line that is fitted to the measured shifts of 27 sites. How well it ranks similar crystals hasn't been tested.", "Spin–orbit coupling is left out, which can move the gradients at and beside Au, Sn, Bi and Sb. In our tests it moved some heavy elements' by next to nothing, and Bi's in Bi₂Se₃ by over half."], "values": {"sites": {"Sn": {"isomer_shift_mm_per_s": 2.5, "quadrupole_splitting_mm_per_s": -0.1, "Vzz_1e21_V_per_m2": 1.22, "asymmetry": 0.0, "Vzz_axis": "along c (towards a neighbouring Au)"}}}, "structure": {"cell": {"a": 5.743, "c": 11.514}, "sites": [["Au", "4c", 0, 0.5, 0], ["Au", "4e", 0, 0, 0.2551], ["Sn", "4d", 0, 0.5, 0.25], ["Bi", "2a", 0, 0, 0], ["Sb", "2b", 0, 0, 0.5]], "relaxed_in": "r²SCAN", "starting_structure": "a calculated one from the Alexandria database"}, "ground_state": {"method": "r²SCAN", "program": "dft", "energy_above_hull_meV_per_atom": 42, "magnetic_order": "none"}, "notes_on_the_results": {"notes": ["At Sn, a coarser mesh of k-points changes the quadrupole splitting by 0.01 mm/s.", "By Löwdin's projections, Sn's valence shell holds 1.77 s and 2.56 p electrons, of which the p orbital along the axis of Vzz holds 0.85 electrons, and the two across it 0.86 each on average. These counts move charge from anions to cations, so they compare only between sites with like neighbours, and to about 0.03 electron. In our tests an imbalance of under 0.2 electron followed the gradient poorly. In a few test crystals an s electron was worth about +3.6 mm/s of shift, and a p electron −0.4.", "The remaining notes are on the crystal's structure and ground state.", "The crystal's relaxation began in space group Fmmm with 8 atoms in the primitive cell, and ended within 0.03 Å of the higher symmetry of space group I4/mmm."]}, "run_times": {"this_property": ["r²SCAN single point with electric field gradients, 2 runs (8 atoms): 14 s (972 k-points) and 23 s (1,960 k-points) on 16 vCPUs (AMD EPYC).", "r²SCAN single point (8 atoms, 432 k-points): 35 s on 4 vCPUs (AMD EPYC).", "Together these used 12 vCPU-minutes."]}}